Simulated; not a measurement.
{"formula": "Y4Ir2In5", "space_group": "P2/m", "property": "orbital make-up of the electronic states", "method": {"name": "r²SCAN, with Löwdin's projections of the states", "program": "our DFT code", "known_error": "In our tests on 61 crystals, our DFT code and VASP agreed within 0.05 eV on a centre and 1 point on a share nine times in ten, but another choice of orbitals often changes a share by 10 to 60% of itself, and typically moves a centre by 0.1 eV, or by 0.3 for an early metal's d and 0.7 for a metal's p."}, "notes": ["Our DFT code projects the states on free atoms' orbitals, made orthogonal by Löwdin's method, and our own script averages over energy, so counts and shares are approximate.", "A shell's centre is the mean energy of the middle 80% of its filled states, over all its element's atoms, and its marks are the means around their 10% and 90% points. Its count includes its share of the bonds, so a formally empty shell has one too.", "Energies are from the Fermi level, and states are counted down to −12 eV, or −17 for Y 4d, In 5s and In 5p. A shell may have gaps between its marks, so its centre is a mean and needn't be a level. Weight in a distant band can pull a mark far out, and the centre too.", "Densities of states are of both spins, and are converged to about 5%, except beside narrow peaks and in dips. Those at the Fermi level are averaged over about 0.1 eV, so beside a steep edge they take in its tail.", "The rest of the states lies in shells that aren't named, such as most elements' outer s, or in no orbital, as between the atoms. Most metals' empty p shells aren't projected on, so their neighbours' counts and shares take in part of that weight.", "The d shell of Y is wide enough to take in part of the neighbours' states, so its weight in the filled states and at the Fermi level can be too high.", "These states are calculated without spin–orbit coupling, which would split In 5p and Ir 5d."], "structure": {"cell": {"a": 7.671, "b": 3.627, "c": 9.631, "beta": 94.22}, "sites": [["Y", "2m", 0.282, 0, 0.5552], ["Y", "2m", 0.3277, 0, 0.1472], ["Ir", "2n", 0.4248, 0.5, 0.3581], ["In", "1b", 0, 0.5, 0], ["In", "2n", 0.0494, 0.5, 0.3222], ["In", "2n", 0.3219, 0.5, 0.846]], "relaxed_in": "r²SCAN", "starting_structure": "a calculated one from the Alexandria database"}, "values": {"filled_shells": {"Y 4d": {"electrons_per_atom": 2.1, "centre_eV": -2.39, "lower_mark_eV": -5.3, "upper_mark_eV": -0.4}, "Ir 5d": {"electrons_per_atom": 8.1, "centre_eV": -2.53, "lower_mark_eV": -3.8, "upper_mark_eV": -1.1}, "In 5s": {"electrons_per_atom": 1.2, "centre_eV": -5.59, "lower_mark_eV": -7.8, "upper_mark_eV": -2.1}, "In 5p": {"electrons_per_atom": 2.1, "centre_eV": -2.44, "lower_mark_eV": -6.2, "upper_mark_eV": -0.4}}, "states_at_the_fermi_level_per_eV_per_atom": 0.6, "mean_states_per_eV_per_atom_in_ranges_from_the_fermi_level": {"−1.5 to 0 eV": 0.63, "−0.3 to 0 eV": 0.57, "0 to 0.3 eV": 0.58, "0 to 1.5 eV": 0.47}, "shares_at_the_fermi_level_percent": {"Y 4d": 39, "In 5p": 37, "Ir 5d": 11, "In 5s": 4, "the rest": 9}, "states_at_the_fermi_level_per_eV_per_atom_of_its_element": {"Y 4d": 0.64, "Ir 5d": 0.35, "In 5s": 0.051, "In 5p": 0.49}}, "ground_state": {"method": "r²SCAN", "program": "our DFT code", "energy_above_hull_meV_per_atom": 60, "magnetic_order": "none"}, "notes_on_the_results": {"notes": ["Within 1.5 eV of the Fermi level the density of states, per eV and atom and averaged over about 0.1 eV, is highest (0.77) at −0.90 eV. Within 1.5 eV of the Fermi level it is lowest (0.38) at +1.00 eV."]}, "run_times": {"this_property": ["Our DFT code, r²SCAN single point with density of states (11 atoms, 200 k-points, 1,134-point k-mesh for the density of states): 43 s on 16 vCPUs (AMD EPYC)."]}}